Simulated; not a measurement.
{"formula": "Ca2RuSi2", "space_group": "C2/m", "property": "orbital make-up of the electronic states", "method": {"name": "r²SCAN, with Löwdin's projections of the states", "program": "our DFT code", "known_error": "In our tests on 61 crystals, our DFT code and VASP agreed within 0.05 eV on a centre and 1 point on a share nine times in ten, but another choice of orbitals often changes a share by 10 to 60% of itself, and typically moves a centre by 0.1 eV, or by 0.3 for an early metal's d and 0.7 for a metal's p."}, "notes": ["Our DFT code projects the states on free atoms' orbitals, made orthogonal by Löwdin's method, and our own script averages over energy, so counts and shares are approximate.", "A shell's centre is the mean energy of the middle 80% of its filled states, over all its element's atoms, and its marks are the means around their 10% and 90% points. Its count includes its share of the bonds, so a formally empty shell has one too.", "Energies are from the Fermi level, and states are counted down to −12 eV, or −17 for Si 3p. A shell may have gaps between its marks, so its centre is a mean and needn't be a level. Weight in a distant band can pull a mark far out, and the centre too.", "Densities of states are of both spins, and are converged to about 5%, except beside narrow peaks and in dips. Those at the Fermi level are averaged over about 0.1 eV, so beside a steep edge they take in its tail.", "The rest of the states lies in shells that aren't named, such as most elements' outer s, or in no orbital, as between the atoms. Most metals' empty p shells aren't projected on, so their neighbours' counts and shares take in part of that weight.", "The empty d shell of Ca is projected on for the shares, and not for the counts.", "The d shell of Ca is wide enough to take in part of the neighbours' states, so its weight at the Fermi level can be too high."], "values": {"filled_shells": {"Ru 4d": {"electrons_per_atom": 7.7, "centre_eV": -2.4, "lower_mark_eV": -4.5, "upper_mark_eV": -0.7}, "Si 3p": {"electrons_per_atom": 3.3, "centre_eV": -2.59, "lower_mark_eV": -4.7, "upper_mark_eV": -0.7}}, "states_at_the_fermi_level_per_eV_per_atom": 0.46, "mean_states_per_eV_per_atom_in_ranges_from_the_fermi_level": {"−1.5 to 0 eV": 0.61, "−0.3 to 0 eV": 0.52, "0 to 0.3 eV": 0.5, "0 to 1.5 eV": 0.46}, "shares_at_the_fermi_level_percent": {"Ru 4d": 30, "Si 3p": 30, "Ca 3d": 27, "the rest": 12}, "states_at_the_fermi_level_per_eV_per_atom_of_its_element": {"Ca 3d": 0.32, "Ru 4d": 0.7, "Si 3p": 0.35}}, "structure": {"cell": {"a": 10.894, "b": 4.294, "c": 10.313, "beta": 120.61}, "sites": [["Ca", "4i", 0.0106, 0, 0.1763], ["Ca", "4i", 0.1862, 0, 0.603], ["Ru", "4i", 0.275, 0, 0.1227], ["Si", "4i", 0.336, 0, 0.9332], ["Si", "4i", 0.4913, 0, 0.3756]], "relaxed_in": "r²SCAN", "starting_structure": "a calculated one from the Alexandria database"}, "ground_state": {"method": "r²SCAN", "program": "our DFT code", "energy_above_hull_meV_per_atom": 56, "magnetic_order": "none"}, "notes_on_the_results": {"notes": ["Within 1.5 eV of the Fermi level the density of states, per eV and atom and averaged over about 0.1 eV, is highest (0.85) at the lower end of that range. Within 1.5 eV of the Fermi level it is lowest (0.27) at +0.65 eV."]}, "run_times": {"this_property": ["Our DFT code, r²SCAN single point with density of states, 2 runs (10 atoms, 9×9×9 k-mesh, 17×17×17 k-mesh for the density of states): 80 to 90 s each on 16 vCPUs (AMD EPYC).", "Of these, the runs added for the analysis of the shells (methods run: r²SCAN) used 21 vCPU-minutes.", "Of these, the runs added for the analysis of the Fermi level (methods run: r²SCAN) used 24 vCPU-minutes.", "A calculation may also rest on runs that weren't added for it."]}}